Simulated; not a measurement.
{"formula": "La(SH)S", "space_group": "P2_1/m", "property": "elastic stiffness", "method": {"name": "r²SCAN, from the stresses under strains of about 1% with the atoms relaxed, at 0 K", "program": "dft", "known_error": "In our tests of r²SCAN on semiconductors and insulators without moments, the bulk modulus was typically 6% from the measured one (167 crystals), and the shear modulus 4%, mostly too high (57)."}, "notes": ["The constants are the independent ones, in Voigt's notation, with x along a and y in the plane of a and b.", "The remaining notes are on the crystal's structure and ground state.", "The gap in r²SCAN is typically 20 to 30% too narrow, by our tests."], "caution": "Some of these results are doubtful; see the notes after them.", "structure": {"cell": {"a": 5.568, "b": 4.491, "c": 7.571, "beta": 108.72}, "sites": [["La", "2e", 0.1724, 0.25, 0.3165], ["H", "2e", 0.5123, 0.25, 0.9269], ["S", "2e", 0.7261, 0.25, 0.4329], ["S", "2e", 0.7584, 0.25, 0.9395]], "relaxed_in": "r²SCAN", "starting_structure": "a calculated one, made by putting other elements into a structure from the Materials Project or the Crystallography Open Database and relaxing it with the learned potential PET-OMat"}, "values": {"bulk_modulus_GPa": null, "shear_modulus_GPa": null, "young_modulus_GPa": null, "poisson_ratio": null, "elastically_stable": false, "elastic_constants_GPa": {"C11": 87.1, "C12": 31.6, "C13": 35.9, "C22": 65.5, "C23": 26.2, "C33": 73.4, "C44": -1.2, "C55": 19.1, "C66": 27.4, "C15": 0.5, "C25": 1.3, "C35": -2.8, "C46": 0.2}, "density_g_per_cm3": 3.78}, "ground_state": {"method": "r²SCAN", "program": "dft", "energy_above_hull_meV_per_atom": 6, "magnetic_order": "none"}, "notes_on_the_results": {"notes": ["The crystal is mechanically unstable, and has no moduli: the strain ε₄ lowers its energy. That strain's stiffness is so near zero that a small error could reverse this."]}, "run_times": {"this_property": ["r²SCAN relaxation in a fixed cell for the elastic constants, 5 runs (8 atoms, 96 k-points): from 14 s (3 steps) to 24 s (5 steps) on 4 vCPUs (Intel Xeon), summing to 90 s.", "r²SCAN relaxation in a fixed cell for the elastic constants, 4 runs (8 atoms, 96 k-points, 6 steps): 9 to 19 s each on 16 vCPUs, summing to 56 s.", "Together these used 21 vCPU-minutes."]}}